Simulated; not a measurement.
{"formula": "BaMg2FeH8", "space_group": "P-3m1", "property": "relaxed structure and formation energy", "method": {"name": "r²SCAN", "program": "dft", "known_error": "On compounds other than oxides and halides in our tests, it missed measured formation enthalpies by 0.06 eV per atom and volumes by 1.6% on average. Its competing phases and elements may have used any of our builds. Put on one zero, their energies agreed within 0.13 meV per atom in nine of ten, but about one magnetic run in fifty ended in another state."}, "notes": ["A learned potential took the relaxation's first steps, and DFT finished it. No distortion of lower symmetry was looked for, except any that an order of spins or orbitals brings, so the crystal may be unstable against one.", "The hull is built from a list of measured and predicted phases of these elements, in the same method. Most of those were relaxed by a learned potential and then loosely by DFT, which in a few left the potential's cell as it was.", "In our tests the cohesive energies of 22 transition metals missed by 0.4 eV per atom on average, and a compound carries its elements' errors in proportion.", "The formation energy leaves out zero-point energy, which matters with so much hydrogen.", "A label such as H1 counts that element's sites, in the structure's order.", "Our list of phases has no other structure of this formula, so none was compared.", "The gap in r²SCAN is typically 20 to 30% too narrow, by our tests."], "values": {"formation_energy_eV_per_atom": -0.438, "energy_above_hull_meV_per_atom": 0, "cohesive_energy_eV_per_atom": 2.84, "band_gap_eV": 1.92, "gap_is_direct": false, "least_direct_gap_eV": 2.08, "density_g_per_cm3": 3.37, "volume_Å3_per_atom": 10.25, "magnetic_order": "none", "dimensions_of_bonding": 3, "is_polar": false, "nearest_neighbours_Å": {"Fe–H": 1.56, "Mg–H": 1.91, "Ba–H": 2.73}, "neighbours": {"Ba": "12 H (6 at 2.73 and 6 at 2.82 Å) [distorted BaH₁₂ icosahedron]", "Mg": "10 H (1 at 1.91, 3 at 2.18 and 6 at 2.27 Å)", "Fe": "6 H at 1.56 Å [FeH₆ octahedron]", "H1": "1 Mg at 1.91 Å and 3 Ba at 2.73 Å", "H2": "1 Fe at 1.56 Å, 3 Mg (1 at 2.18 and 2 at 2.27 Å) and 1 Ba at 2.82 Å"}, "shortest_distances_of_other_pairs_Å": {"Mg–Fe": 2.73, "Mg–Mg": 3.03, "Ba–Fe": 3.46, "Ba–Mg": 3.75}, "lowest_mixture_of_other_formulas": [{"formula": "Mg2FeH6", "space_group": "Fm-3m", "share_of_atoms": 0.625, "formation_energy_eV_per_atom": -0.32, "structure_is_from": "the Materials Project"}, {"formula": "Ba2MgH6", "space_group": "P-3m1", "share_of_atoms": 0.25, "formation_energy_eV_per_atom": -0.571, "structure_is_from": "the Materials Project"}, {"formula": "Ba2FeH6", "space_group": "Fm-3m", "share_of_atoms": 0.125, "formation_energy_eV_per_atom": -0.543, "structure_is_by_analogy": true}], "energy_above_that_mixture_meV_per_atom": -28}, "structure": {"cell": {"a": 4.533, "c": 6.911}, "sites": [["Ba", "1a", 0, 0, 0], ["Mg", "2d", "1/3", "2/3", 0.389], ["Fe", "1b", 0, 0, 0.5], ["H", "2d", "1/3", "2/3", 0.1125], ["H", "6i", 0.1598, 0.8402, 0.6353]], "relaxed_in": "r²SCAN", "before_relaxation": {"source": "a calculated one from the Materials Project", "space_group": "P-3m1", "cell": {"a": 4.557, "c": 6.97}, "sites": [["Ba", "1a", 0, 0, 0], ["Mg", "2d", "1/3", "2/3", 0.388], ["Fe", "1b", 0, 0, 0.5], ["H", "2d", "1/3", "2/3", 0.1092], ["H", "6i", 0.1594, 0.8406, 0.6364]]}}, "notes_on_the_results": {"notes": ["Through its 12 H, Ba shares faces with 6 Mg and 2 Fe, edges with 6 Ba, and corners with 6 Mg. Through its 10 H, Mg shares faces with 3 Ba, 3 Mg and 3 Fe, and corners with 3 Ba and 6 Mg. Through its 6 H, Fe shares faces with 2 Ba and 6 Mg.", "The formation energy is relative to bcc Ba, hcp Mg, ferromagnetic bcc Fe and H₂ molecules.", "The relaxed crystal is itself among the listed phases, one from the Materials Project, and the Materials Project or the COD lists a sample in its space group.", "No moments survive from a start with parallel spins.", "The band gap is indirect, from L to M. The least direct gap lies at M."]}, "run_times": {"relaxation_and_ground_state": ["r²SCAN single point, 2 runs (12 atoms): 9 s (100 k-points, spin-polarised) and 9 s (384 k-points) on 4 vCPUs (AMD EPYC).", "r²SCAN relaxation (12 atoms, 100 k-points, 6 steps): 10 s on 4 vCPUs (AMD EPYC).", "r²SCAN single point with band energies, 3 runs (12 atoms, 100 k-points): from 6 s (bands at 37 k-points) to 10 s (bands at 68 k-points) on 4 vCPUs (AMD EPYC), summing to 23 s.", "Together these used 3.4 vCPU-minutes."]}}